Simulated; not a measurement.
{"formula": "Hf4Pd15Au", "space_group": "P4/mmm", "property": "Mössbauer parameters", "of": {"nucleus": "197Au"}, "method": {"name": "r²SCAN", "program": "dft", "known_error": "Those of linear gold(I) were 11 to 38% too small, and those of square-planar gold(III) up to 1.9 mm/s off, most of all where the measured one is near zero."}, "notes": ["Spin–orbit coupling is left out, which can move the gradients at and beside Hf and Au. In our tests it moved some heavy elements' by next to nothing, and Bi's in Bi₂Se₃ by over half."], "structure": {"cell": {"a": 3.978, "c": 19.924}, "sites": [["Hf", "2g", 0, 0, 0.1962], ["Hf", "2g", 0, 0, 0.3994], ["Pd", "1c", 0.5, 0.5, 0], ["Pd", "2e", 0, 0.5, 0.5], ["Pd", "2h", 0.5, 0.5, 0.2025], ["Pd", "2h", 0.5, 0.5, 0.4006], ["Pd", "4i", 0, 0.5, 0.1035], ["Pd", "4i", 0, 0.5, 0.3014], ["Au", "1a", 0, 0, 0]], "relaxed_in": "r²SCAN", "starting_structure": "a guess, made by putting other elements into another crystal's structure, and relaxing or resizing it with learned potentials"}, "values": {"sites": {"Au": {"isomer_shift_mm_per_s": null, "quadrupole_splitting_mm_per_s": 0.34, "Vzz_1e21_V_per_m2": 3.18, "asymmetry": 0, "Vzz_axis": "along c"}}}, "ground_state": {"method": "r²SCAN", "program": "dft", "energy_above_hull_meV_per_atom": 0, "magnetic_order": "none"}, "notes_on_the_results": {"notes": ["The parameters are for atoms at rest. Velocities are for the γ ray of 77.3 keV. The splitting has the sign of eQVzz, for the ground level's tabulated quadrupole moment Q of +547 mb (Stone, IAEA, INDC(NDS)-0833, 2021).", "At Au the isomer shift comes out as +1.82 mm/s.", "At Au, a coarser mesh of k-points changes the quadrupole splitting by 0.07 mm/s.", "By Löwdin's projections in the DFT code, Au's d orbitals hold 9.72 electrons, and dxy + dx²−y² − (dxz + dyz)/2 − dz² is −0.01, with z along the axis of Vzz. These counts move charge from anions to cations, so they compare only between sites with like neighbours, and to about 0.03 electron. A positive imbalance makes Vzz more positive, but uneven p orbitals, which aren't counted, often outweigh it.", "The isomer shift is against a source in Pt, from the density at the nucleus by a straight line that is fitted to the measured shifts of 12 sites. It misses those by nearly a fifth of their range, so the shift isn't given as a value."]}, "run_times": {"this_property": ["r²SCAN single point with electric field gradients (20 atoms, 576 k-points): 2.0 min on 4 vCPUs (Intel Xeon).", "r²SCAN single point with electric field gradients on a coarser k-mesh as a check (20 atoms, 324 k-points): 3.4 min on 4 vCPUs (Intel Xeon).", "r²SCAN single point (20 atoms, 676 k-points): 83 s on 16 vCPUs (Intel Xeon).", "Together these used 44 vCPU-minutes."]}}